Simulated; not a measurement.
{"formula": "MgHfPt2", "space_group": "Cmcm", "property": "Bader charges", "method": {"name": "r²SCAN, with Bader's analysis of the density", "program": "our DFT code", "known_error": "In our tests on over 100 crystals, our DFT code's and VASP's mean charges of an element differed by 0.01 e in the median, and by about 0.3 e at most, in perchlorates, where our DFT code's match a calculation with all the electrons."}, "notes": ["A Bader charge is not an oxidation state: in a salt it's usually smaller, and in an alloy it also counts how the atoms share the space.", "Our own script averages the atoms' charges, and gives any maximum of the density on a bond between two like atoms of a non-metal or metalloid to those atoms.", "Electrons between the atoms, as in an electride, count as an atom's unless the density has a maximum there.", "The values leave out spin–orbit coupling."], "caution": "The crystal's structure or ground state is in some doubt; see the notes after the results.", "structure": {"cell": {"a": 6.705, "b": 8.951, "c": 4.613}, "sites": [["Mg", "4c", 0, 0.108, 0.25], ["Hf", "4c", 0, 0.6381, 0.25], ["Pt", "8g", 0.2246, 0.3717, 0.25]], "relaxed_in": "r²SCAN", "starting_structure": "a calculated one from the Alexandria database"}, "values": {"mean_charges_e": {"Mg": 1.62, "Hf": 1.9, "Pt": -1.76}, "mean_basin_volumes_Å3": {"Mg": 5.6, "Hf": 12.3, "Pt": 25.7}}, "ground_state": {"method": "r²SCAN", "program": "our DFT code", "energy_above_hull_meV_per_atom": 28, "magnetic_order": "none"}, "notes_on_the_results": {"notes": ["The remaining notes are on the crystal's structure and ground state.", "Another structure of this formula, one from the Materials Project in space group Fm-3m, lies 18 meV per atom below the crystal."]}, "run_times": {"this_property": ["Our DFT code, r²SCAN single point with Bader charges (8 atoms, 648 k-points): 30 s on 4 vCPUs (AMD EPYC)."]}}